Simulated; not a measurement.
{"formula": "GeB2O5", "space_group": "P1", "property": "effective masses", "method": {"name": "r²SCAN+rVV10 without spin–orbit coupling or phonons, as the bare bands' conductivity masses, averaged over each edge's carriers at 300 K", "program": "The DFT code and BoltzTraP2 26.3.1", "known_error": "We have no test on bands as narrow as its holes', whose masses depend strongly on the functional, and whose real carriers often hop as small polarons, while in our tests the electrons' masses of 12 semiconductors were 8% off HSE06's."}, "notes": ["A carrier's mass is the harmonic mean over directions.", "The distance to the next band is the least at one k-point, among the states within 0.1 eV of the edge.", "Coordinates of k are in the reciprocal axes of the conventional cell.", "The remaining notes are on the crystal's structure and ground state.", "The gap in r²SCAN+rVV10 is typically 20 to 30% too narrow, by our tests."], "caution": "The crystal's structure or ground state is in some doubt; see the notes after the results.", "structure": {"cell": {"a": 4.942, "b": 5.247, "c": 4.454, "alpha": 87.16, "beta": 71.11, "gamma": 67.9}, "sites": [["Ge", "1a", 0, 0, 0], ["B", "1a", 0.6143, 0.8523, 0.811], ["B", "1a", 0.9038, 0.5314, 0.1252], ["O", "1a", 0.3656, 0.9027, 0.7079], ["O", "1a", 0.7433, 0.5968, 0.913], ["O", "1a", 0.7078, 0.063, 0.834], ["O", "1a", 0.9724, 0.2734, 0.2312], ["O", "1a", 0.9944, 0.717, 0.233]], "relaxed_in": "r²SCAN+rVV10", "starting_structure": "a calculated one from the Alexandria database"}, "values": {"electron_mass_mₑ": 0.6, "electron_masses_by_direction_mₑ": {"at 10° from [110]": 0.48, "at 19° from [1−1−1]": 0.63, "at 11° from [1−11]": 0.74}, "electron_mass_within_layers_mₑ": 0.57, "electron_density_of_states_mass_mₑ": 0.6, "effective_density_of_conduction_states_at_300_K_per_cm3": 1.2e+19, "conduction_bottom_at": "Γ", "distance_to_the_next_conduction_band_eV": 2.57, "hole_mass_mₑ": 4.6, "hole_masses_by_direction_mₑ": {"at 7° from b": 2.0, "at 22° from [1−11]": 8.0, "at 21° from the normal to the ab plane": 26}, "hole_mass_within_layers_mₑ": 3.3, "hole_density_of_states_mass_mₑ": 7.6, "effective_density_of_valence_states_at_300_K_per_cm3": 5.2e+20, "valence_top_at": "zone-boundary point k = (0, 0, 0.5)", "distance_to_the_next_valence_band_eV": 0.14}, "ground_state": {"method": "r²SCAN+rVV10", "program": "dft", "energy_above_hull_meV_per_atom": 125, "magnetic_order": "none"}, "notes_on_the_results": {"notes": ["The remaining notes are on the crystal's structure and ground state.", "The crystal's relaxation moved far from the starting structure."]}, "run_times": {"this_property": ["r²SCAN+rVV10 single point with band energies, 5 runs (8 atoms, 100 k-points): from 5 s (bands at 262 k-points) to 10 s (bands at 320 k-points) on 16 vCPUs (AMD EPYC), summing to 42 s.", "BoltzTraP2, band interpolation and Boltzmann transport (8 atoms, 4 bands, 810 irreducible k-points): 22 s on 4 vCPUs (Intel Xeon).", "Together these used 13 vCPU-minutes."]}}